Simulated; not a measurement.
{"property": "adsorption energy", "adsorbate": "MgCp2", "adsorbate_name": "bis(cyclopentadienyl)magnesium", "adsorbate_formula": "C10H10Mg", "surface": "bare rutile TiO₂(110)", "series": ["Adsorption of the compounds MCp2 on bare rutile TiO₂(110), changing the central atom M", "Adsorption of MgCp2 on rutile TiO₂(110), changing how the surface is ended"], "definition": "The energy of the slab with one adsorbate, less those of the relaxed clean slab and the free adsorbate, so that a negative one means binding. It has no zero-point, thermal or spin–orbit term.", "method": "Plane-wave PAW DFT, with a dipole correction and Gaussian smearing of 0.01 eV, extrapolated to none. r²SCAN+rVV10 relaxed the slabs at a cutoff of 570 eV with a shifted 2×2 mesh. rev-vdW-DF2, RPBE-D3, HSE06-D3 and ωB97M-V are self-consistent single points on those structures, at 510 eV (570 for ωB97M-V). D3 is the dftd3 library's, with zero damping for RPBE and Becke–Johnson damping for HSE06. The free adsorbate is in a box, at Γ, relaxed from a conformer that the learned potential OrbMol chose. The DFT code's cutoffs are the middle of a smooth edge, and its single points have its search for lower electronic states. The slab's runs have no spin, and that with the adsorbate was tested for a magnetic state.", "slab": "The slab was cut from the bulk crystal, with 3 trilayers, of which the lowest is held. Its back has split water, which stands in for the crystal below. Its cell has 78 O, 12 H and 36 Ti, and one adsorbate on one side, which is 0.87 per nm².", "search": "The learned potential PET-MAD with D3 and another learned potential proposed poses from 240 starts and 48 further moves. DFT took a few steps in 14 trials, and went on to relax 3. The search was for the whole molecule, and didn't look for its reactions, whose products may lie much lower. A further search with PET-MAD, from 80 more starts, let the molecule's ligands slip on its metal, and DFT's trials include its best whole poses. Starts were put in contact, so a barrier may lie between the gas and a structure here.", "known_errors": "Against 25 measured energies of small molecules on bare MgO, TiO₂ and ZnO, r²SCAN+rVV10 passed our check. It missed them by 0.12 eV on average (20% of their mean), always binding too strongly, and changes between like cases by 0.08 eV (23%). The other methods' errors in the energies were 9% in rev-vdW-DF2, 17% in RPBE-D3, 24% in HSE06-D3 and 19% in ωB97M-V. None of those adsorbates had Mg, so this case counts as unchecked. In 76 adsorptions of molecules on silicon and, less often, its oxide and nitride, mostly weak ones, the mean differences from our values corrected to CCSD(T) were 8% (0.05 eV) for r²SCAN+rVV10, 10% for rev-vdW-DF2, 12% for ωB97M-V, 15% for RPBE-D3 and 17% for HSE06-D3. In 70 random cases, two searches that were at least as thorough as this one differed by over 0.05 eV in five (by up to 1.2 eV, or about 50%), and in a sixth only one of them found a minimum with the molecule whole. So a lower structure is missed in a few per cent or more. In 25 cases, 1.3 to 2 times the area moved the energy by 0.02 eV on average (1%), and 0.19 at most. In 27 cases on nine crystalline faces, a slab half as thick again moved it by 0.01 eV on average (1%) and 0.08 at most, but on rutile TiO₂(110) the thickness moved it by up to 0.3 eV (12%).", "notes": ["A ligand has slipped or loosened, so that 3 of the molecule's 10 Mg–C bonds are still near a normal length.", "Binding on this face swings with the number of layers. On the bare slab, split water is bound about 0.1 eV (8%) more strongly than the mean for six and seven layers, and NH₃ within 2% of it. The slab's highest filled level lies in its lower half, about 0.3 eV inside the upper half's gap."], "doubts": ["Some of these results are doubtful; see the notes after them."], "adsorption_energy_eV": {"r²SCAN+rVV10": -1.78, "rev-vdW-DF2": -1.54, "RPBE-D3": -1.61, "HSE06-D3": -2.04, "ωB97M-V": -1.68}, "agreement": "The 5 functionals agree on the sign. They span 0.50 eV, or 28% of r²SCAN+rVV10's value.", "lower_product_from_another_start": {"about": "So in r²SCAN+rVV10 the whole adsorbate is at best metastable. The barrier to this wasn't calculated and may be high, and other products may lie lower.", "binding": "It is split into C5H5Mg (bonded to the surface's O) and C5H5 (bonded to the surface's Ti). Within the adsorbate 5 Mg–C bonds opened.", "energy_from_the_same_zero_eV": {"r²SCAN+rVV10": -1.95, "rev-vdW-DF2": -1.66, "RPBE-D3": -1.71, "HSE06-D3": -2.25, "ωB97M-V": -1.88}}, "in_r²SCAN+rVV10": {"geometry": {"about": "A bond here is a distance within 0.4 Å of the sum of two covalent radii, or 0.3 Å with H.", "binding": "Its Mg is bonded to 2 O of the surface; 3 of its C are each bonded to 1 Ti of the surface. Within the adsorbate 6 Mg–C bonds opened.", "bonds_to_the_surface": {"adsorbate Mg (which had bonds to 10 C) to surface O (which had bonds to 2 Ti)": {"ang": [1.96, 1.98], "bond_index_ICOBI": [0.14, 0.14]}, "adsorbate C (which had bonds to 2 C, 1 H and 1 Mg) to surface Ti (which had bonds to 5 O)": {"ang": [2.53, 2.56, 2.75], "bond_index_ICOBI": [0.23, 0.22, 0.13]}}, "height_of_its_lowest_C_over_the_outermost_O_ang": 1.17, "its_most_changed_bonds_free_and_adsorbed_ang": {"Mg–C": [[2.322, 3.785], [2.322, 3.706], [2.322, 3.319], [2.322, 3.022]], "C–C": [[1.418, 1.445], [1.418, 1.391], [1.418, 1.444], [1.418, 1.396]]}, "largest_move_in_the_slab_but_for_H_ang": {"Ti": 0.42}, "shortest_distance_to_its_periodic_images_ang": 4.04}, "parts_of_the_energy_eV": {"straining_the_slab": 1.66, "straining_the_adsorbate": 2.87, "between_its_periodic_images_without_the_slab": -0.01, "joining_the_two_in_those_shapes": -6.3}, "rVV10's_term_within_the_whole_eV": -0.83, "bader_charges_e": {"net_on_the_adsorbate's_atoms": 0.44, "at_its_closest_bonds_before_and_after": {"adsorbate Mg (which had bonds to 10 C)": [1.71, 1.73], "surface O (which had bonds to 2 Ti)": [-1.04, -1.26], "adsorbate C (which had bonds to 2 C, 1 H and 1 Mg)": [-0.2, -0.22], "surface Ti (which had bonds to 5 O)": [2.33, 2.32]}}, "dipole_of_the_free_adsorbate_debye": 0.0, "shift_of_the_vacuum_level_on_adsorption_eV": -0.57, "other_relaxed_structures": [{"binding": "Its C is near enough to the surface's Ti for a long or partial bond.", "closest_bonds": ["adsorbate C (which had bonds to 2 C, 1 H and 1 Mg) to surface Ti (which had bonds to 5 O), 2.92 Å"], "energy_from_the_same_zero_eV": -0.99}], "structure": {"about": "In Å, from the slab's nearest atom, with z along the outward normal.", "cell_ang": [[10.972, 0.0, 0.0], [3.312, 10.46, 0.0], [0.0, 0.0, 31.0]], "adsorbate": ["Mg -0.96 -0.95 1.42", "C 0.74 -1.52 2.91", "C 1.86 -1.59 2.08", "C 1.80 -2.80 1.33", "C 0.61 -3.48 1.72", "C -0.05 -2.71 2.68", "H 0.55 -0.77 3.66", "H 2.64 -0.85 2.03", "H 2.67 -3.31 0.94", "H 0.33 -4.49 1.42", "H -0.93 -3.01 3.24", "C -2.66 2.34 1.33", "C -3.83 1.50 1.23", "C -3.61 0.36 2.02", "C -2.32 0.46 2.59", "C -1.75 1.70 2.16", "H -2.62 3.39 1.05", "H -4.82 1.88 0.98", "H -4.31 -0.44 2.19", "H -1.96 -0.14 3.43", "H -0.78 2.08 2.46"], "nearest_atoms_of_the_slab": ["O 0.00 0.00 0.00", "O -2.20 -1.64 0.03", "O -6.12 3.56 0.06", "O 3.89 -5.16 0.06", "Ti 1.94 -2.51 -1.21", "O 3.92 -2.65 -1.04", "Ti -4.24 0.95 -1.21", "Ti -1.87 2.70 -1.28", "O -6.16 1.05 -1.03", "O 1.50 -4.42 -1.10", "O -3.78 2.85 -1.22", "O -1.37 4.56 -1.03", "Ti -1.15 -0.76 -1.40", "Ti -0.39 -4.29 -1.38", "O -2.29 0.80 -1.23", "O 2.46 -0.67 -1.05", "O 0.04 -2.42 -1.21", "O -0.87 -6.15 -1.02", "Ti 5.09 -4.27 -0.99", "O -4.69 -0.92 -1.02", "Ti -4.96 4.45 -1.04", "O 2.43 1.80 0.10", "Ti -7.34 2.70 -0.99", "O 0.07 2.57 -1.02", "O -2.31 -4.18 -1.03", "O -4.68 -3.40 0.10", "Ti 1.26 0.96 -0.97", "Ti 4.38 -0.81 -1.37"]}}, "orbital_levels_from_the_vacuum_eV": {"about": "A thin slab's edges differ from a thick crystal's, and may be those of either face. An empty level within 1.2 eV of the vacuum is left out.", "r²SCAN+rVV10": {"clean_slab_over_the_whole_zone": {"highest_filled": -7.53, "lowest_empty": -5.3}, "free_adsorbate": {"highest_filled": -5.53}, "clean_slab_on_the_mesh": {"highest_filled": -7.59, "lowest_empty": -5.22}, "with_the_adsorbate_on_the_mesh": {"highest_filled": -5.78, "lowest_empty": -4.61, "shares_of_those_on_the_adsorbate": [0.94, 0.0]}}, "HSE06": {"clean_slab_over_the_whole_zone": {"highest_filled": -8.26, "lowest_empty": -4.88}, "free_adsorbate": {"highest_filled": -5.96}, "clean_slab_on_the_mesh": {"highest_filled": -8.33, "lowest_empty": -4.82}, "with_the_adsorbate_on_the_mesh": {"highest_filled": -6.2, "lowest_empty": -4.25, "shares_of_those_on_the_adsorbate": [0.95, 0.0]}}}, "notes_on_the_results": {"doubts": ["It counts as whole, but has 7 Mg–C bonds stretched by over 18%, and so has gone part of the way to a reaction."]}, "runs_below": "They are those on the slab with its adsorbate, and any that ran out of memory. The references' had like inputs, and are left out with their warnings. The first steps were stopped after six on purpose, which the DFT code can call a failure.", "run_times": ["relaxations with a learned potential, and not DFT (147 atoms): 50 s on one shared H100.", "search for poses with the learned potential PET-MAD-S 1.6.0 and D3, 2 runs (147 atoms): 1,493 to 1,869 s each on 16 vCPUs (AMD EPYC, Intel Xeon).", "r²SCAN+rVV10 first steps from several poses in the DFT code, 4 runs (147 atoms): 1,010 to 1,735 s each on 8 vCPUs (AMD EPYC, Intel Xeon).", "r²SCAN+rVV10 relaxation, 4 runs (147 atoms): 640 to 1,158 s each on 8 vCPUs (AMD EPYC).", "r²SCAN+rVV10 single point, 3 runs (147 atoms): 374 to 1,314 s each on 16 vCPUs (AMD EPYC, Intel Xeon).", "rev-vdW-DF2 and RPBE single points, 2 runs (147 atoms): 104 to 221 s each on 8 vCPUs (AMD EPYC).", "HSE06 single point, 2 runs (147 atoms): 1,733 to 2,467 s each on 16 vCPUs (Intel Xeon).", "run in the DFT code that needed more memory, 2 runs: 1,556 to 3,209 s each on 16 vCPUs (AMD EPYC, Intel Xeon).", "ωB97M-V single point, 2 runs (147 atoms): 2,427 to 5,148 s each on 32 vCPUs (Intel Xeon)."]}